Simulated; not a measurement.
{"formula": "Ba8Fe3N8", "space_group": "C2/m", "property": "electric field gradients and quadrupole couplings", "method": {"name": "r²SCAN", "program": "dft", "known_error": "In our tests on 74 crystals, none a known magnet or with a U, 83 quadrupole couplings lay typically 10% from the measured ones, but small ones can be far off, and in four salts with nearly degenerate d orbitals Fe's Mössbauer splittings were mostly 1.6 to 3 times too large."}, "notes": ["The gradients are for atoms at rest. Vzz is the tensor's principal value of largest size. A coupling is the size of eQVzz/h, for the isotope's tabulated quadrupole moment Q (Stone, IAEA, INDC(NDS)-0833, 2021). A site's number counts its element's sites in the structure's order.", "The gradients are those of the magnetic state, whose order, uneven filling of the orbitals or slight distortion can give a site a gradient or an asymmetry that the structure's symmetry forbids. Where it makes a site's atoms differ, the largest is given. An NQR line leaves out the hyperfine field of that order, which would split it.", "The remaining notes are on the crystal's structure and ground state.", "A non-collinear magnetic order, of which none was calculated, may be lower.", "r²SCAN can give a metal moments that are too large, or that the real one lacks, and can choose the wrong order.", "r²SCAN puts the magnetic metals Cr, Fe and Co too low in energy beside many of their compounds, so this crystal's energy above the hull may be too high."], "caution": "Some of these results are doubtful; see the notes after them.", "values": {"sites": {"Ba1": {"Vzz_1e21_V_per_m2": -9.36, "asymmetry": 0.77, "isotope": "137Ba", "quadrupole_coupling_size_MHz": 53.4, "highest_NQR_line_MHz": 29.2}, "Ba2": {"Vzz_1e21_V_per_m2": 19.5, "asymmetry": 0.7, "isotope": "137Ba", "quadrupole_coupling_size_MHz": 111, "highest_NQR_line_MHz": 60.0}, "Ba3": {"Vzz_1e21_V_per_m2": 15.9, "asymmetry": 0.51, "isotope": "137Ba", "quadrupole_coupling_size_MHz": 90.7, "highest_NQR_line_MHz": 47.2}, "Ba4": {"Vzz_1e21_V_per_m2": -14.7, "asymmetry": 0.99, "isotope": "137Ba", "quadrupole_coupling_size_MHz": 83.7, "highest_NQR_line_MHz": 48.2}, "Fe1": {"Vzz_1e21_V_per_m2": -19.1, "asymmetry": 0.08}, "Fe2": {"Vzz_1e21_V_per_m2": -3.45, "asymmetry": 0.03}, "N1": {"Vzz_1e21_V_per_m2": -0.75, "asymmetry": 0.48, "Vzz_axis": "at 52° to its shortest bond (to Fe)", "isotope": "14N", "quadrupole_coupling_size_MHz": 0.371, "highest_NQR_line_MHz": 0.323}, "N2": {"Vzz_1e21_V_per_m2": 0.47, "asymmetry": 0.78, "Vzz_axis": "towards a neighbouring Fe", "isotope": "14N", "quadrupole_coupling_size_MHz": 0.232, "highest_NQR_line_MHz": 0.219}, "N3": {"Vzz_1e21_V_per_m2": -0.71, "asymmetry": 0.88, "Vzz_axis": "at 86° to its shortest bond (to Fe)", "isotope": "14N", "quadrupole_coupling_size_MHz": 0.352, "highest_NQR_line_MHz": 0.342}, "N4": {"Vzz_1e21_V_per_m2": -0.6, "asymmetry": 0.83, "Vzz_axis": "at 90° to its shortest bond (to Fe)", "isotope": "14N", "quadrupole_coupling_size_MHz": 0.299, "highest_NQR_line_MHz": 0.286}}}, "structure": {"cell": {"a": 19.754, "b": 5.68, "c": 7.822, "beta": 106.16}, "sites": [["Ba", "4i", 0.097, 0, 0.4582], ["Ba", "4i", 0.1672, 0, 0.9649], ["Ba", "4i", 0.2986, 0, 0.6954], ["Ba", "4i", 0.4697, 0, 0.2336], ["Fe", "2a", 0, 0, 0], ["Fe", "4i", 0.3127, 0, 0.2962], ["N", "4i", 0.0222, 0, 0.7875], ["N", "4i", 0.2302, 0, 0.3312], ["N", "4i", 0.3204, 0, 0.0844], ["N", "4i", 0.3877, 0, 0.4752]], "relaxed_in": "r²SCAN", "starting_structure": "a calculated one from the Materials Project"}, "ground_state": {"method": "r²SCAN", "program": "dft", "energy_above_hull_meV_per_atom": 38, "magnetic_order": "antiferromagnetic"}, "notes_on_the_results": {"notes": ["By Löwdin's projections, N1's p orbital along the axis of Vzz holds 1.42 electrons, and the two across it 1.41 each on average; N3's p orbital along the axis of Vzz holds 1.42 electrons, and the two across it 1.35 each on average; N4's p orbital along the axis of Vzz holds 1.42 electrons, and the two across it 1.36 each on average. These counts move charge from anions to cations, so they compare only between sites with like neighbours, and to about 0.03 electron. In our tests an imbalance of under 0.2 electron followed the gradient poorly.", "At Ba1, Ba2, Ba3, Ba4, Fe1 and Fe2, a coarser mesh of k-points may change the gradient by up to a quarter, or by 0.04 × 10²¹ V/m² where it is small.", "Where the asymmetry is near 1, Vzz's sign and axis say little.", "The remaining notes are on the crystal's structure and ground state.", "In its magnetic order, a distortion strains the crystal by up to 0.3% and shifts atoms by up to 0.02 Å, which is averaged out in the structure that is given.", "The ground state's bands, in r²SCAN, touch or overlap only slightly, and that functional can close a real gap."]}, "run_times": {"this_property": ["r²SCAN single point with electric field gradients, 2 runs (38 atoms, spin-polarised): 6.6 min (72 k-points) and 14 min (140 k-points) on 16 vCPUs (Intel Xeon).", "r²SCAN single point (38 atoms, 120 k-points, spin-polarised): 14 min on 16 vCPUs (Intel Xeon).", "Together these used 9.1 vCPU-hours."]}}